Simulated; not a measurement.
{"step": "hfac* + N2H4* → Hhfac* + NH2NH*", "abbreviations": {"Hhfac": "hexafluoroacetylacetone (enol), C5H2O2F6", "hfac": "hexafluoroacetylacetonate, C5HO2F6"}, "face": "Ir(211)", "about": "Part of a network of reactions for the thermal atomic layer deposition of Ir on itself. The slab was cut from the crystal at rev-vdW-DF2's lattice (a = 3.859 Å), and is 8.5 Å thick, with its lowest 50% of atoms held. It has (111) terraces three atoms wide, between (100) steps. In rev-vdW-DF2's tests of this slab with Cl, CO and an adatom, a finer k-mesh than the energies' moved an energy of adsorption by up to 0.008 eV (0.4%), a wider cell (where the site was the same) by 0.009 eV (0.5%), and more held layers by 0.02 eV (1.2%), where the percentages are of those energies' mean size.", "method": "Plane-wave PAW DFT in our DFT code. rev-vdW-DF2 made the structures and vibrations, from starts that learned potentials proposed, and r²SCAN+rVV10, optB88-vdW and RPBE are single points on those structures. optB88-vdW is close kin to rev-vdW-DF2, so their agreement shows little, and RPBE has no dispersion, so it binds large fragments too weakly. A star marks what is adsorbed. Each fragment is alone in its cell on a clean face, where a film that grows is crowded and rough. Energies are electronic, with no zero-point energy unless they say so. The slab is Ir120, with its lowest 60 atoms held, in a cell of 1.82 nm² by 27.5 Å, with a dipole correction. Its k-mesh is 2×2 shifted for structures and 2×2 shifted for energies, which are extrapolated from a Gaussian smearing of 0.2 eV. Each energy had a search for lower electronic states. rev-vdW-DF2's also tested for a magnet, and the other methods have spin only where it found one. Wavenumbers are with the slab held still, so by the reduced mass the stretch of a bond to one of its atoms is too low, by up to about half where that atom is much the lighter. Reactants and products are each at their lowest found, and apart, from runs that aren't among those timed here. Atoms count as bonded within 1.22 times the sum of their covalent radii plus 0.1 Å, and hollows of different stacking aren't told apart.", "search": "The learned potential PET-MAD began 18 scans and 40 guesses with the bonds half made, and refined the lowest, which it also tried at 24 other places. Another learned potential climbed from 32 copies of the lowest tops. DFT tried 4 of the lowest paths, and a lower one may exist. Moves between sites and conformers are taken to be faster than the step. One calculator jumped between all these structures, which is the likely cause of any warning on its trajectory's energy.", "known_errors": ["Against 15 barriers of small molecules on Ru, Rh, Ir and NiAl, derived from measurements (three are those of functionals that match molecular beams, one of them RPBE), the mean absolute error was 0.41 eV (46% of the mean size) in rev-vdW-DF2, 0.50 (55%) in r²SCAN+rVV10, 0.35 (39%) in optB88-vdW and 0.16 (18%) in RPBE. On average rev-vdW-DF2 put the 7 from the gas 0.56 eV (77%) too low, the 5 splittings on the surface 0.29 eV (31%) too low and the 3 recombinations 0.28 eV (22%) too high. In rev-vdW-DF2, 29 differences between them of over 0.2 eV (0.87 on average) were 58% off, and 86% had the right sign. So rev-vdW-DF2 missed our pass mark (0.2 eV and 25%, with differences under 50% off and 85% right in sign). RPBE met it. Trends between faces are barely tested. No measured case had a halogen, a precursor or a large ligand, or was on Mo or a silicide.", "A random 162 steps were searched again on PET-MAD alone, about three times as hard and from another seed. In rev-vdW-DF2 its top was over 0.1 eV lower (about 14% of a typical barrier) in 24, and that much higher in 11. Only 10 of the lower ones were converged saddles that lead to the products, and those were at most 0.5 eV lower.", "As a test of the program alone, VASP made r²SCAN+rVV10 single points on the same structures for 1099 steps of smaller fragments without spin. Its barriers differed from our DFT code's by a mean 0.004 eV (0.6% of their mean size), and by at most 0.03."], "outcome": "The top is a saddle that was converged on DFT's forces, with a negative curvature along its mode. DFT relaxations from its two sides gave the structures before and after it. Those could stop at 0.05 eV/Å, so either may be a shelf and no true minimum.", "top_above_the_reactants_eV": {"rev-vdW-DF2": 0.56, "r²SCAN+rVV10": 0.6, "optB88-vdW": 0.52, "RPBE": 0.66, "range": "0.14 eV, 24% of their mean size (0.08 eV without RPBE)"}, "reaction_energy_eV": {"rev-vdW-DF2": -0.12, "r²SCAN+rVV10": -0.22, "optB88-vdW": -0.09, "RPBE": 0.16, "range": "0.38 eV, 258% of their mean size (0.13 eV without RPBE)", "signs": "differ, but only by RPBE's"}, "rates": {"about": "By transition-state theory, at kT/h over the highest in free energy of the top and the two sides, with no tunnelling, diffusion or count of equivalent paths. Where two fragments meet, a constant is per site, and is to be multiplied by both coverages. The adsorbate's atoms vibrate harmonically on a rigid slab, with imaginary modes and those under 50 cm⁻¹ raised to that, which understates the entropy of what is loosely bound.", "°C": [200, 300, 400], "forward": {"rev-vdW-DF2_zero_point_change_to_the_top_eV": -0.11, "rev-vdW-DF2_prefactor_over_the_top_at_300_°C_per_s": "2.3e+12", "log10_rate_constant_per_s": {"rev-vdW-DF2": [7.5, 8.4, 9.0], "r²SCAN+rVV10": [7.1, 8.1, 8.7], "optB88-vdW": [8.0, 8.8, 9.3], "RPBE": [6.5, 7.6, 8.3], "range": [1.5, 1.2, 1.0], "range_without_RPBE": [0.9, 0.7, 0.6]}}, "backward": {"rev-vdW-DF2_zero_point_change_to_the_top_eV": -0.11, "rev-vdW-DF2_prefactor_over_the_top_at_300_°C_per_s": "2.4e+13", "log10_rate_constant_per_s": {"rev-vdW-DF2": [7.2, 8.3, 9.1], "r²SCAN+rVV10": [5.7, 7.1, 8.1], "optB88-vdW": [8.0, 9.0, 9.7], "RPBE": [9.2, 10.0, 10.5], "range": [3.5, 2.9, 2.4], "range_without_RPBE": [2.3, 1.9, 1.6]}}}, "in_rev-vdW-DF2": {"apart": {"hfac*": "O to 1 Ir (×2); C to 1 Ir (×2)", "N2H4*": "N to 1 Ir (×2)", "NH2NH*": "N to 2 Ir; N to 1 Ir", "Hhfac*": "O to 1 Ir; C to 1 Ir (×3)"}, "along_the_path": {"before": {"eV_against_the_top_on_the_structures_mesh": -0.14, "parting_N15–H17_Å": 1.06, "forming_O6–H17_Å": 1.67, "bonded": "O to 1 Ir; C to 1 Ir (×2); N to 1 Ir (×2)"}, "top": {"eV_against_the_top_on_the_structures_mesh": 0.0, "parting_N15–H17_Å": 1.25, "forming_O6–H17_Å": 1.25, "bonded": "O to 1 Ir; C to 1 Ir (×3); N to 1 Ir (×2)"}, "after": {"eV_against_the_top_on_the_structures_mesh": -0.24, "parting_N15–H17_Å": 1.79, "forming_O6–H17_Å": 1.0, "bonded": "O to 1 Ir; C to 1 Ir (×3); N to 1 Ir (×2)"}}, "at_the_top": {"bonds_to_the_slab_Å": {"O1–Ir(s)": [2.05], "C2–Ir(s)": [2.13], "C3–Ir(s)": [2.18], "C5–Ir(s)": [2.43], "N15–Ir(s)": [2.08], "N18–Ir(s)": [2.16]}, "own_bonds_Å": {"O1–C2": 1.32, "C2–C3": 1.49, "C3–C5": 1.44, "C5–O6": 1.3, "C5–C7": 1.54, "C7–F8": 1.37, "C7–F9": 1.34, "C7–F10": 1.36, "C2–C11": 1.53, "C11–F12": 1.35, "C11–F13": 1.35, "C11–F14": 1.36, "O6–H17": 1.25, "N15–H17": 1.25, "N15–N18": 1.46}, "bader_charge_e": -0.61, "bader_charges_e": {"O1": -0.94, "C2": 0.61, "C3": -0.1, "C5": 0.71, "O6": -1.11, "C7": 1.75, "F8": -0.64, "F9": -0.65, "F10": -0.61, "C11": 1.74, "F12": -0.64, "F13": -0.64, "F14": -0.61, "N15": -0.69, "N18": -0.66}, "work_function_eV": {"clean": 5.53, "with_it": 5.31}, "d_band_centre_of_the_bonded_atoms_when_clean_eV": -1.9, "largest_move_of_a_slab_atom_Å": 0.13, "wavenumbers_cm-1": "922i 29 36 45 56 67 73 89 98 151 163 174 207 229 241 265 305 321 399 407 413 426 450 467 496 510 522 550 575 611 614 648 682 717 739 789 804 904 937 979 1045 1057 1081 1107 1114 1137 1139 1189 1274 1290 1303 1323 1438 1456 1568 1625 3032 3306 3333 3392", "structure_Å": "O1 0.00 0.00 1.98; C2 -1.28 0.32 2.09; C3 -1.76 1.73 2.10; H4 -2.83 1.81 2.33; C5 -1.07 2.92 2.51; O6 -1.75 3.87 3.09; C7 0.45 3.00 2.80; F8 0.85 4.30 2.80; F9 1.26 2.34 1.96; F10 0.67 2.52 4.05; C11 -2.15 -0.65 2.91; F12 -1.74 -1.93 2.81; F13 -3.45 -0.60 2.55; F14 -2.08 -0.31 4.22; N15 -1.32 5.98 1.88; H16 -0.32 6.20 1.84; H17 -1.51 5.02 2.65; N18 -2.03 7.24 2.05; H19 -2.91 7.04 2.54; H20 -1.48 7.90 2.63; Ir(s) -0.76 -0.16 0.08; Ir(s) -1.38 2.57 0.13; Ir(s) -1.88 5.24 0.02; Ir(s) -2.44 7.91 0.04"}}, "notes": ["Whatever has over nine atoms other than H is in a wider cell than the rest. Each energy is taken against its own cell's clean slab."], "run_times": ["a search for a fragment's poses with the learned potential PET-MAD (134 atoms): 1,487 s on 16 vCPUs (AMD EPYC).", "a search for a step's saddles with the learned potential PET-MAD (140 atoms): 1,798 s on 16 vCPUs (Intel Xeon).", "rev-vdW-DF2 search for a saddle and its ends in our DFT code, with the learned potential PET-MAD choosing the steps, 2 runs (140 atoms): 3,813 to 8,269 s each on 16 vCPUs (Intel Xeon).", "rev-vdW-DF2 relaxation of a slab in our DFT code (120 atoms): 117 s on 16 vCPUs (AMD EPYC).", "rev-vdW-DF2 single point on a slab in our DFT code, with a search for lower electronic states, 3 runs (120 to 140 atoms): 104 to 1,672 s each on 16 vCPUs (AMD EPYC, Intel Xeon).", "r²SCAN+rVV10 single point on a slab in our DFT code, with a search for lower electronic states, 2 runs (120 to 140 atoms): 311 to 363 s each on 16 vCPUs (AMD EPYC).", "optB88-vdW single point on a slab in our DFT code, with a search for lower electronic states, 2 runs (120 to 140 atoms): 120 to 382 s each on 16 vCPUs (AMD EPYC, Intel Xeon).", "RPBE single point on a slab in our DFT code, with a search for lower electronic states, 2 runs (120 to 140 atoms): 76 to 110 s each on 16 vCPUs (AMD EPYC).", "searches for saddles and their ends with a learned potential, and not DFT (140 atoms): 26 s on one shared H100.", "rev-vdW-DF2 force constants of an adsorbate by finite differences in our DFT code, 4 runs (140 atoms): 1,634 to 2,029 s each on 16 vCPUs (AMD EPYC, Intel Xeon)."]}